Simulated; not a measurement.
{"formula": "NbVS2", "space_group": "Pnma", "property": "band gap", "method": {"name": "HSE06, without phonons or spin–orbit coupling", "program": "dft", "known_error": "In our tests HSE06 left no gap in two magnets that are measured to have one of about 1 eV or more."}, "notes": ["The calculation keeps the crystal's symmetry, so it could miss a gap that needs orbitals or charges to order, or atoms to pair.", "Spin–orbit coupling, which is left out, can open a gap in a partly filled 4d or 5d shell.", "The remaining notes are on the crystal's structure and ground state.", "Without a U, r²SCAN can turn an insulating sulfide or selenide with moments into a metal, as r²SCAN did GaV₄S₈ in our tests, though most such metals had no gap in HSE06 either.", "r²SCAN can give a metal moments that are too large, or that the real one lacks, and can choose the wrong order."], "values": {"band_gap_eV": 0.0}, "structure": {"cell": {"a": 5.674, "b": 3.249, "c": 13.756}, "sites": [["Nb", "4c", 0.0959, 0.25, 0.1905], ["V", "4c", 0.0664, 0.25, 0.4119], ["S", "4c", 0.2445, 0.25, 0.5653], ["S", "4c", 0.2408, 0.25, 0.8136]], "relaxed_in": "r²SCAN", "starting_structure": "a calculated one from the Alexandria database"}, "ground_state": {"method": "r²SCAN", "program": "dft", "energy_above_hull_meV_per_atom": 153, "band_gap_eV": 0.0, "magnetic_order": "antiferromagnetic"}, "notes_on_the_results": {"notes": ["The valence and conduction bands overlap, by at least 0.04 eV."]}, "run_times": {"this_property": ["HSE06 single point with band energies, 2 runs (16 atoms, 70 k-points, bands at 12 k-points, spin-polarised): 90 to 96 s each on 16 vCPUs (AMD EPYC).", "PBEsol+U single point, 2 runs (16 atoms, 18 k-points, spin-polarised): 15 to 19 s each on 4 vCPUs (Intel Xeon).", "PBEsol+U search for the lowest filling of the orbitals (16 atoms, 18 k-points, spin-polarised, light settings): 4.6 min on 4 vCPUs (Intel Xeon).", "Together these used 70 vCPU-minutes."]}}